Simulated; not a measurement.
{"formula": "C9H13ClCuN2O3", "space_group": "P2_1", "property": "refractive index and optical absorption", "method": {"name": "r²SCAN+rVV10 by independent particles, moved to HSE06's gap, without excitons, local fields, phonons or spin–orbit coupling", "program": "dft", "known_error": "We have no test on magnets, and in our tests on 54 other crystals with direct gaps over 1.2 eV, it missed the refractive index measured below the gap by 3% on average."}, "notes": ["In a magnet one shift for all transitions is crude, and those within an ion's own shell, which colour many such crystals, are missing. Local fields, which are strong in a molecule or a molecular ion, would lower the index most along its bonds, and can halve the birefringence, though they hardly changed a carbonate's.", "The onsets share the error of HSE06's gap. In our tests on nine magnetic oxides of copper, HSE06's gap was always wider than the measured one, by 1.4 eV on average.", "Coordinates of k are in the reciprocal axes of the conventional cell.", "The remaining notes are on the crystal's structure and ground state.", "r²SCAN binds monovalent Cu in oxides too weakly against divalent Cu and the metal, by about 0.1 eV for each Cu atom in our test against measurement. So it makes Cu₂O unstable against CuO and Cu, though the real one is stable. r²SCAN binds monovalent Cu in halides too weakly against divalent Cu and the metal, by 0.3 to 0.5 eV for each Cu atom in our tests against measurement. So it makes the real CuCl, CuBr and CuI unstable, and halides with less Cu too stable.", "Without a U, the gap in r²SCAN+rVV10 of a compound with moments on an open d shell can be several times too narrow.", "r²SCAN+rVV10 can choose the wrong magnetic order, or give one to a crystal that really has none."], "caution": "Some of these results are doubtful; see the notes after them.", "structure": {"cell": {"a": 3.914, "b": 19.2, "c": 7.167, "beta": 92.82}, "sites": [["N", "2a", 0.0045, 0, 0.2628], ["N", "2a", 0.2064, 0.1255, 0.214], ["H", "2a", -0.0406, 0.7908, 0.1598], ["H", "2a", 0.0712, 0.6612, 0.3617], ["H", "2a", 0.0871, 0.0247, 0.5496], ["H", "2a", 0.1349, 0.2804, 0.5482], ["H", "2a", 0.0877, 0.8953, 0.5616], ["H", "2a", 0.241, 0.3936, 1.009], ["H", "2a", 0.2319, 0.8046, 0.9755], ["H", "2a", 0.322, 0.5445, 0.5431], ["H", "2a", 0.2443, 0.9283, 0.8439], ["H", "2a", 0.3701, 0.8279, 0.2087], ["H", "2a", 0.3888, 0.2959, 0.2419], ["H", "2a", 0.4289, 0.1916, 0.0302], ["H", "2a", 0.4773, 0.9073, 0.5646], ["Cu", "2a", 0.2303, 0.0408, 0.0601], ["C", "2a", -0.0003, 0.8977, 0.0747], ["C", "2a", 0.0522, 0.5435, 0.5776], ["C", "2a", 0.0394, 0.1709, 0.505], ["C", "2a", 0.0833, 0.4343, 0.7444], ["C", "2a", 0.0665, 0.116, 0.3801], ["C", "2a", 0.153, 0.2363, 0.4551], ["C", "2a", 0.1524, 0.8258, 0.1076], ["C", "2a", 0.2929, 0.2455, 0.2821], ["C", "2a", 0.3171, 0.1887, 0.1654], ["O", "2a", 0.2243, 0.4002, 0.6178], ["O", "2a", 0.2281, 0.942, 0.9788], ["O", "2a", 0.2923, 0.8958, 0.6465], ["Cl", "2a", 0.4034, 0.5741, 0.1502]], "relaxed_in": "r²SCAN+rVV10", "starting_structure": "a measured one from the Crystallography Open Database"}, "values": {"refractive_index_at_long_wavelengths": 1.68, "electronic_permittivity": 2.83, "refractive_index_at_589_nm": 1.71, "refractive_index_at_589_nm_by_polarisation": {"at 30° from a": 1.55, "along b": 1.78, "at 27° from c": 1.78}, "birefringence_at_long_wavelengths": 0.215, "birefringence_at_589_nm": 0.232, "abbe_number": 38, "onset_of_direct_absorption_at_1_per_μm_eV": 4.56, "onset_above_band_gap_eV": 0.7, "onset_of_direct_absorption_at_10_per_μm_eV": 5.04, "direct_absorption_at_589_nm_per_μm": 0, "efficiency_of_an_ideal_solar_cell_0.5_μm_thick_by_direct_absorption_percent": 0.0}, "ground_state": {"method": "r²SCAN+rVV10", "program": "dft", "energy_above_hull_meV_per_atom": 185, "magnetic_order": "ferromagnetic", "kind_of_order_is_decided_in_this_method": false}, "notes_on_the_results": {"notes": ["Every transition is moved up by 1.94 eV, which makes the least direct gap 3.87 eV, as in HSE06. That is also its band gap, to within 0.02 eV.", "The transition across r²SCAN+rVV10's least direct gap, at the zone-boundary point k = (0.5, 0, 0), is forbidden or nearly so: its Kane energy 2|p|²/m is under 0.01 eV. The first transition at that point whose mean Kane energy is 1 eV or more lies 2.16 eV higher.", "Direct absorption that is under 1 per μm, but can still matter in a thick piece, begins at the least direct gap of 3.87 eV.", "Some polarisation reaches 1 per μm at 4.10 eV, but from 4.17 to 4.37 eV none does, and only at 5.29 eV do they all. The first polarisation lies at 23° from c and the last at 40° from a, 76° apart. In between, the strongest absorption falls back to 0.01 per μm, at 4.29 eV.", "Up to 11 eV, the mean ε₂, smoothed by 0.1 eV, has 5 peaks, of which the lowest in energy and the most prominent are 0.57 at 5.0 eV, 2.6 at 6.8 eV, 3.7 at 7.3 eV and 1.6 at 8.2 eV.", "A weaker band lies below the main absorption, and the onset at 1 per μm may be either's.", "The remaining notes are on the crystal's structure and ground state.", "Its volume ends 5% smaller than in the measured structure from which it began. The calculation leaves out thermal and zero-point expansion.", "The magnetic order is undecided, since the lowest states are too close to rank with confidence.", "The gap depends on the order: in r²SCAN+rVV10 and on the same k-points, another state, with opposed spins and no net moment, has a gap that is 0.12 eV wider."]}, "run_times": {"this_property": ["HSE06 single point with band energies (58 atoms, 18 k-points, bands at 10 k-points, spin-polarised): 2.1 min on 32 vCPUs (AMD EPYC).", "r²SCAN+rVV10 single point with independent-particle optics (58 atoms, 72 k-points, 239 bands, k·p interpolation between the k-points, spin-polarised): 5.9 min on 16 vCPUs (Intel Xeon).", "r²SCAN+rVV10 single point with independent-particle optics (58 atoms, 72 k-points, 1 k-point for the optics, 74 empty bands, spin-polarised): 5.7 min on 16 vCPUs (Intel Xeon).", "Together these used 4.2 vCPU-hours."]}}